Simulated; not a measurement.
{"property": "capture of carriers at a defect's level", "host": "rock-salt MgO", "formula": "MgO", "space_group": "Fm-3m", "defect": "Nb on a site of Mg", "symbol": "Nb_Mg", "level": "(+1/0)", "series": ["Capture at the levels of Nb_Mg in rock-salt MgO", "Capture at the (+1/0) level of Nb_Mg in rock-salt MgO, alone and with a neighbouring defect", "Capture at the (+1/0) level of defects on a site of Mg in rock-salt MgO", "Capture at the (+1/0) level of Nb on a cation's site, in several hosts"], "method": "Every value is calculated by DFT, and not measured, in our plane-wave PAW DFT code. Each is under its method's name: the screened hybrid HSE06; DD-r²SCAN, which is r²SCAN with a share of 1/ε∞ = 0.333 of unscreened exact exchange; the middle-range hybrid HISS; or plain r²SCAN, whose gap is too narrow. The cell has 160 sites, on r²SCAN's lattice, with one mean-value k-point and smooth cutoffs centred on 510 eV (HSE06 and HISS) and 540 eV (DD-r²SCAN and r²SCAN). Each charge's start came from a search of many sites, shapes and spins in r²SCAN and HSE06. HSE06 relaxed those starts. To find two states that a downhill path joins, one charge's structure is then given the other charge and relaxed. Each method relaxed both states at those spins, and followed each along the line through the minima, with closed shells kept unpolarised. Lower electronic states were searched for at both minima's structures, and not at the other points. The points take a looser SCF tolerance than the default, which moved a test's energy by under 0.2 meV. Where the carrier leaves its orbital on the defect, the difference of the two curves is extended as a straight line. Levels have Kumagai and Oba's correction (Phys. Rev. B 89, 195205), and count from that method's own band edges. The ions beyond the cell are added, as a second vibration that a point charge displaces, to the relaxation energies, Huang–Rhys factors, light, barriers and cross-sections. Cross-sections follow Alkauskas, Yan and Van de Walle (Phys. Rev. B 90, 075202), on each method's anharmonic curves. All take HSE06's electron–phonon coupling with the bands within 26 meV of the edge, uncorrected for the cell's charge, and a point charge's Sommerfeld factor at HSE06's harmonic mean mass. That analysis is by our own code. There is no spin–orbit coupling, dispersion term, vibrational entropy or narrowing of the gap by vibrations.", "lab_check": {"result": "This kind missed most of the marks that were set before it was compared with measurements. Only its levels passed. The figures are HSE06's, mostly for Si, Ge and GaN, and no gate oxide or silicon nitride was checked.", "levels": "Passed in HSE06 and DD-r²SCAN, and missed in the other two. 55 of 57 were found, and missed by 0.13 eV on average (10% of the gap), and by up to 0.67. DD-r²SCAN's missed by 0.13, HISS's by 0.18 and r²SCAN's by 0.28. Differences within a host missed by 0.14 eV, which is 90% of their mean size, though those over 0.2 eV had the right sign in 93% of pairs. The only three in oxides (Ga₂O₃ and ZnO) were all about 0.4 eV too shallow (34 to 71% of their depth). HSE06's gaps of GaN and AlN are 8% too narrow, and the other hybrids' 5 to 16% too wide. Oxides' gaps may be further off.", "relaxation_energies": "Missed. 20 were too large by 0.17 eV on average (53% of the measured mean), as an offset and not a factor, and the other hybrids' were larger still. In GaN about 0.07 eV of that comes from how the measured ones are defined. Changes within a host were good to 28%, and those over 0.1 eV had the right sign in 96% of pairs. Ten phonon energies were 37% too low, largely as they leave out the ions beyond the cell.", "light": "Missed. All 16 energies were too low, by 0.45 eV on average (17%; DD-r²SCAN's missed by 12% and HISS's by 11%) and by up to 1.3 in ZnO, though changes over 0.2 eV within a host all had the right sign. Ten widths in GaN were within 11% on average, but their order was unreliable.", "cross_sections": "Missed badly. 30 of 44 got a value. The 16 that release under three times their relaxation energy were off by a median factor of 10, and by up to 10⁵. The other 14 were off by a median factor of about 6,000, and by up to 10¹⁰ or more, nearly all too low, as were all 7 at attractive centres.", "barriers": "Missed. The cross-sections' own had a value for only 11, which missed by 0.02 eV on average, or as much as their size. Of the 16 classical barriers on the curves, 8 were under 0.1 eV, and the rest were 0.12 to 2.3 eV. So a high barrier or a small cross-section here doesn't show that the real capture is slow."}, "known_error": "A random sample, of 69 levels of 25 defects, was repeated in HSE06 in a cell about twice as large, at one k-point. In gaps over 2 eV the levels moved by 0.3% of the gap on average, the relaxation energies by 1.5% of their mean and the barriers by 5% of theirs. In narrower gaps those were 1.3%, 7% and 27%, the last mostly in a few cases. Cross-sections typically moved under twofold, but at worst by over 10⁵ (in Ge). By the later, fuller set of those repeats, about one in nine distances between the minima, and one in seven Huang–Rhys factors, moved by 10% or more. Searching 26 crossings in all coordinates changed their barriers by about 20% of their mean, and lowered 5 by over 0.1 eV. In a small cell, VASP's HSE06 repeated 172 sums of the two relaxation energies to 0.3% of their mean in the wider gaps, and to 0.5% in the narrower. In one more it ended in another electronic state, and was 55% higher. A barrier that rests on an extended curve is rough. Searching 47 defects again, with three times the random moves, found a state that was over 0.1 eV lower at 5 of their 154 stable charges (3%), all in oxides.", "definitions": "Q is the mass-weighted distance along the straight line from the higher charge's minimum (x = 0) to the lower's (x = 1). A charge's relaxation energy is its energy at the other's structure above its own minimum. Its phonon energy is from the cell's curvature along Q about that minimum, and its Huang–Rhys factor counts the phonons in its relaxation. A barrier on the curves is the least classical energy at which the two states meet, with the carrier at its band's edge. Tunnelling or a crossing off the line can make a real activation energy far lower, and a repulsive centre's field adds to it. Marcus's is (released − λ)²/4λ, for the mean relaxation energy λ, where the two are within twofold. A capture is inverted if it releases more than the final charge's relaxation energy. Light's energies are vertical ones, between the level and that band's edge. They're given where they lie in the gap and both charges keep the carrier on the defect, and don't show that it glows. A width is at half height, for a Gaussian. It takes one vibration along the line for all those in the cell, and so is narrower than they would give wherever soft and stiff ones both take part. A cross-section is for direct capture by many phonons alone, into one final structure, and is the coefficient over √(3kT/m), with the density-of-states mass. It leaves out capture through excited or hydrogen-like states, other vibrations, Auger capture and light, so a real one can be far larger. The carrier is taken to be in its band, though many oxides trap holes by themselves. A host's atom between the sites, with an empty site beside it, has sometimes just swung aside by about 1 Å, with its bonds whole. A small v is a vacancy.", "notes_with_values_in_HSE06_unless_they_name_another_method": ["Some of these results are doubtful; see the notes after them."], "band_gap_eV": {"HSE06": 6.54, "DD-r²SCAN": 8.62, "HISS": 7.81, "r²SCAN": 5.69}, "level_above_valence_band_eV": {"HSE06": 4.66, "DD-r²SCAN": 5.68, "HISS": 5.31, "r²SCAN": 3.87}, "distance_between_the_minima_u½Å": {"HSE06": 1.08, "DD-r²SCAN": 1.09, "HISS": 1.09, "r²SCAN": 1.06}, "longest_move_of_an_atom_Å": {"HSE06": 0.1, "DD-r²SCAN": 0.1, "HISS": 0.1, "r²SCAN": 0.1}, "part_of_each_relaxation_energy_from_ions_beyond_the_cell_eV": 0.42, "states": [{"charge": 1, "net_spin_μB": 2, "structure_in_HSE06": "One Nb lies on a 6-fold site of Mg, with 6 O at 2.11 to 2.18 Å.", "relaxation_energy_eV": {"HSE06": 1.23, "DD-r²SCAN": 1.3, "HISS": 1.29, "r²SCAN": 1.19}, "phonon_energy_meV": {"HSE06": 78, "DD-r²SCAN": 80, "HISS": 81, "r²SCAN": 78}, "Huang_Rhys_factor": {"HSE06": 15.0, "DD-r²SCAN": 16.0, "HISS": 16.0, "r²SCAN": 15.0}}, {"charge": 0, "net_spin_μB": 3, "structure_in_HSE06": "One Nb lies on a 6-fold site of Mg, with 6 O at 2.21 Å.", "relaxation_energy_eV": {"HSE06": 1.26, "DD-r²SCAN": 1.32, "HISS": 1.32, "r²SCAN": 1.23}, "phonon_energy_meV": {"HSE06": 77, "DD-r²SCAN": 79, "HISS": 79, "r²SCAN": 77}, "Huang_Rhys_factor": {"HSE06": 16.0, "DD-r²SCAN": 16.0, "HISS": 16.0, "r²SCAN": 15.0}}], "electron_capture": {"reaction": "Nb_Mg(+1) + e⁻ → Nb_Mg(0)", "centre": "attractive", "energy_released_eV": {"HSE06": 1.88, "DD-r²SCAN": 2.95, "HISS": 2.5, "r²SCAN": 1.83}, "barrier_on_the_curves_eV": {"HSE06": 0.08, "r²SCAN": 0.07}, "Marcus's_barrier_eV": {"HSE06": 0.08, "DD-r²SCAN": 0.51, "HISS": 0.27, "r²SCAN": 0.08}, "emitted_light_eV": {"HSE06": 0.62, "DD-r²SCAN": 1.62, "HISS": 1.18, "r²SCAN": 0.6}, "its_width_at_0_K_eV": {"DD-r²SCAN": 0.78, "HISS": 0.78}, "absorbed_light_that_frees_the_carrier_eV": {"HSE06": 3.11, "DD-r²SCAN": 4.24, "HISS": 3.8, "r²SCAN": 3.02}, "doubts_on_the_cross_section": "The coupling along the line is very weak, as it is where symmetry forbids it, so other vibrations, or a band just past the edge, may carry the capture. An attractive centre often captures much faster through its hydrogen-like states.", "direct_multiphonon_cross_section_at_300_K_cm²": {"HSE06": 1.9e-20, "DD-r²SCAN": 9.2e-23, "HISS": 2e-21, "r²SCAN": 2e-20}, "its_range_among_the_hybrids_in_decades": 2.3, "in_HSE06": {"coupling_eV_per_u½Å": 0.0004, "coupling_taken_at": "Nb_Mg(+1)", "Sommerfeld_factor_at_300_K": 9.9, "coefficient_at_300_K_cm³_per_s": 3.7e-13, "cross_section_cm²": {"150 K": 3.4e-20, "450 K": 1.5e-20}, "its_activation_energy_near_300_K_eV": -0.02}}, "hole_capture": {"reaction": "Nb_Mg(0) + h⁺ → Nb_Mg(+1)", "centre": "neutral", "energy_released_eV": {"HSE06": 4.66, "DD-r²SCAN": 5.68, "HISS": 5.31, "r²SCAN": 3.87}, "barrier_rests_on_an_extended_curve_in": "HSE06, DD-r²SCAN, HISS and r²SCAN", "barrier_on_the_curves_eV": {"DD-r²SCAN": "over 2.5", "HISS": "over 2.5"}, "Marcus's_barrier_eV": {"HSE06": 2.35, "DD-r²SCAN": "over 2.5", "HISS": "over 2.5", "r²SCAN": 1.46}, "emitted_light_eV": {"HSE06": 3.43, "DD-r²SCAN": 4.38, "HISS": 4.01, "r²SCAN": 2.68}, "absorbed_light_that_frees_the_carrier_eV": {"HSE06": 5.92, "DD-r²SCAN": 7.0, "HISS": 6.63, "r²SCAN": 5.09}, "doubts_on_the_cross_section": "In HSE06 the capture releases over three times its relaxation energy, where one vibration gives far too little, and other routes usually take over. The coupling along the line is very weak, as it is where symmetry forbids it, so other vibrations, or a band just past the edge, may carry the capture.", "direct_multiphonon_cross_section_at_300_K_cm²": {"HSE06": "under 1e-24", "DD-r²SCAN": "under 1e-24", "HISS": "under 1e-24", "r²SCAN": "under 1e-24"}, "in_HSE06": {"coupling_eV_per_u½Å": 0.0001, "coupling_taken_at": "Nb_Mg(+1)", "Sommerfeld_factor_at_300_K": 1.0}}, "agreement_between_methods": {"the_level_lies": {"in the gap's upper half": "HSE06, DD-r²SCAN, HISS and r²SCAN"}, "the_lower_barrier_on_the_curves_is": {"the electron's": "HSE06, DD-r²SCAN, HISS and r²SCAN"}, "the_electron's_capture_is": {"inverted": "HSE06, DD-r²SCAN, HISS and r²SCAN"}, "the_hole's_capture_is": {"inverted": "HSE06, DD-r²SCAN, HISS and r²SCAN"}, "range_of_λ_among_the_hybrids_as_percent_of_its_mean": 5}, "atoms_in_HSE06": {"orbital_that_takes_the_carrier": "By Löwdin's projections at x = 0.5 and one k-point, which can make like atoms differ, it has 82% on Nb1 (mostly d), and 0% on the half of the atoms that is furthest from the defect.", "bonds_and_near_distances_that_change_most_Å_from_+1_to_0": ["O2–Mg3 2.123 → 2.022", "O3–Mg1 2.122 → 2.022", "O2–Nb1 2.110 → 2.210", "O1–Mg4 2.123 → 2.022", "O1–Nb1 2.110 → 2.210", "O4–Mg2 2.122 → 2.022"], "columns": "atom | place at x = 0, in Å from the defect's middle | move to x = 1, in Å | moments at x = 0 and 1, in μB | Bader charges likewise", "nearest_atoms": ["Nb1 | 0.00 0.00 0.00 | 0.00 0.00 0.00 | 1.47 2.15 | 1.97 1.41", "O1 | 0.00 2.11 0.00 | 0.00 0.10 0.00 | 0.05 0.08 | -1.64 -1.69", "O2 | 0.00 -2.11 0.00 | 0.00 -0.10 0.00 | 0.05 0.08 | -1.64 -1.69", "O3 | 0.00 0.00 2.11 | 0.00 0.00 0.10 | 0.05 0.08 | -1.64 -1.69", "O4 | 0.00 0.00 -2.11 | 0.00 0.00 -0.10 | 0.05 0.08 | -1.64 -1.69", "O5 | 2.18 0.00 0.00 | 0.03 0.00 0.00 | 0.08 0.08 | -1.66 -1.69", "O6 | -2.18 0.00 0.00 | -0.03 0.00 0.00 | 0.08 0.08 | -1.66 -1.69", "Mg1 | 0.00 0.00 4.23 | 0.00 0.00 0.00 | 0.00 0.00 | 1.74 1.74", "Mg2 | 0.00 0.00 -4.23 | 0.00 0.00 0.00 | 0.00 0.00 | 1.74 1.74", "Mg3 | 0.00 -4.23 0.00 | 0.00 0.00 0.00 | 0.00 0.00 | 1.74 1.74", "Mg4 | 0.00 4.23 0.00 | 0.00 0.00 0.00 | 0.00 0.00 | 1.74 1.74"]}, "curves_in_HSE06": {"columns": "x | Q in u½Å | the cell's energy in eV above its own minimum, of Nb_Mg(+1) | of Nb_Mg(0). Brackets mark a point that the curve leaves out, as one charge's electrons are changing their state there or before it, and a dash one that wasn't obtained.", "points": ["-1.68 | -1.81 | 2.611 | –", "-1.25 | -1.34 | 1.409 | –", "-0.83 | -0.89 | 0.608 | (2.672)", "-0.41 | -0.44 | 0.145 | 1.671", "0.00 | 0.00 | 0.000 | 0.838", "0.25 | 0.27 | 0.053 | 0.469", "0.50 | 0.54 | 0.210 | 0.208", "0.75 | 0.81 | 0.469 | 0.052", "1.00 | 1.08 | (0.807) | 0.000", "1.41 | 1.52 | (1.538) | 0.139", "1.85 | 2.00 | – | 0.600", "2.30 | 2.49 | – | 1.401", "2.78 | 2.99 | – | 2.604"]}, "host_crystal": {"primitive_cell_Å": ["2.1019 -2.1019 0.0000", "-2.1019 0.0000 -2.1019", "2.1019 2.1019 0.0000"], "supercell_matrix": [[1, 4, 5], [-1, -2, 3], [3, -2, -1]], "nearest_image_Å": 12.6, "means_over_directions_in_r²SCAN": {"optical_permittivity": 3.01, "static_permittivity": 9.8, "mean_longitudinal_optical_phonon_meV": 89}, "masses_of_one_band_and_valley_in_HSE06": {"electron": {"density_of_states": 0.36, "harmonic_mean": 0.36}, "hole": {"density_of_states": 2.3, "harmonic_mean": 0.86}}}, "notes_on_the_results": {"notes_with_values_in_HSE06_unless_they_name_another_method": ["In HSE06, DD-r²SCAN, HISS and r²SCAN the carrier changes its orbital on the defect between the minima. The curves keep to one orbital, so barriers beyond that change are less sure."]}, "run_times": ["HSE06 relaxation and search for lower electronic states in our DFT code, 3 runs (160 atoms): 18 to 44 s each on one H100.", "HSE06 in our DFT code: both charges' relaxations, the points of both curves, and the searches for lower electronic states (160 atoms): 227 s on one H100.", "HSE06 relaxation of the perfect supercell, and band edges in the primitive cell, in our DFT code (160 atoms): 14 s on one H200.", "HSE06 electron–phonon couplings with the band edges in our DFT code (160 atoms): 107 s on one H100.", "DD-r²SCAN in our DFT code: both charges' relaxations, the points of both curves, and the searches for lower electronic states (160 atoms): 307 s on one H100.", "DD-r²SCAN relaxation of the perfect supercell, and band edges in the primitive cell, in our DFT code (160 atoms): 20 s on one H200.", "HISS in our DFT code: both charges' relaxations, the points of both curves, and the searches for lower electronic states (160 atoms): 269 s on one H100.", "HISS relaxation of the perfect supercell, and band edges in the primitive cell, in our DFT code (160 atoms): 35 s on one H200.", "r²SCAN in our DFT code: both charges' relaxations, the points of both curves, and the searches for lower electronic states (160 atoms): 1,105 s on 32 vCPUs (AMD EPYC 9755).", "r²SCAN relaxation of the perfect supercell, and band edges in the primitive cell, in our DFT code (160 atoms): 13 s on 32 vCPUs (AMD EPYC)."]}